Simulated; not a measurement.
{"formula": "Ce2IrPdGe4", "space_group": "Amm2", "property": "Mössbauer parameters", "of": {"nucleus": "193Ir"}, "method": {"name": "r²SCAN", "program": "dft", "known_error": "These runs use the DFT code's usual PAW data, as the ground state did."}, "notes": ["The hyperfine field rests on the calculated magnetic order, leaves out its orbital and dipolar parts, which can be as large, and isn't given as a value. It has hardly been tested at this nucleus, and may be several times off.", "Spin–orbit coupling is left out, which can move the gradients at and beside Ce and Ir. In our tests it moved some heavy elements' by next to nothing, and Bi's in Bi₂Se₃ by over half.", "The gradients are those of the magnetic state, whose order, uneven filling of the orbitals or slight distortion can give a site a gradient or an asymmetry that the structure's symmetry forbids.", "The line was fitted to shifts from −2.26 to +0.26 mm/s, so one outside that range may be further off.", "The remaining notes are on the crystal's structure and ground state.", "r²SCAN leaves the 4f electron of trivalent Ce at the Fermi level, which can make an insulator a metal. A partly filled 4f shell has several states in r²SCAN, and a calculation can end in one that is up to 0.1 eV per atom above the lowest.", "r²SCAN can give a metal moments that are too large, or that the real one lacks, and can choose the wrong order."], "caution": "The crystal's structure or ground state is in some doubt; see the notes after the results.", "values": {"sites": {"Ir": {"isomer_shift_mm_per_s": 0.34, "quadrupole_splitting_mm_per_s": -0.79, "Vzz_1e21_V_per_m2": -4.82, "asymmetry": 0.65, "Vzz_axis": "along c (towards a neighbouring Ge)", "contact_hyperfine_field_T": null}}}, "structure": {"cell": {"a": 4.4, "b": 4.345, "c": 17.131}, "sites": [["Ce", "2a", 0, 0, 0], ["Ce", "2b", 0.5, 0, 0.2185], ["Ir", "2a", 0, 0, 0.7894], ["Pd", "2b", 0.5, 0, 0.4317], ["Ge", "2a", 0, 0, 0.3599], ["Ge", "2a", 0, 0, 0.6491], ["Ge", "2b", 0.5, 0, 0.5748], ["Ge", "2b", 0.5, 0, 0.8578]], "relaxed_in": "r²SCAN", "starting_structure": "a calculated one from the Open Quantum Materials Database"}, "ground_state": {"method": "r²SCAN", "program": "dft", "energy_above_hull_meV_per_atom": 16, "magnetic_order": "antiferromagnetic", "kind_of_order_is_decided_in_this_method": false}, "notes_on_the_results": {"notes": ["The parameters are for atoms at rest. Velocities are for the γ ray of 73 keV. The splitting has the sign of eQVzz, for the ground level's tabulated quadrupole moment Q of +751 mb (Stone, IAEA, INDC(NDS)-0833, 2021).", "At Ir, a coarser mesh of k-points changes the quadrupole splitting by 0.11 mm/s.", "At Ir the calculation gives a contact hyperfine field of size 0.7 T.", "The isomer shift is against Ir metal, from the density at the nucleus by a straight line that is fitted to the measured shifts of 7 sites. So few sites make the known error itself unsure, and five of them are complex ions, which we calculated in salts of our own choice.", "The remaining notes are on the crystal's structure and ground state.", "The magnetic order is undecided, since the states that were compared may fill their orbitals differently."]}, "run_times": {"this_property": ["r²SCAN single point with electric field gradients (16 atoms, 576 k-points, spin-polarised): 3.3 min on 16 vCPUs (Intel Xeon).", "r²SCAN single point with electric field gradients on a coarser k-mesh as a check (16 atoms, 294 k-points, spin-polarised): 4.0 min on 16 vCPUs (Intel Xeon).", "Together these used 1.9 vCPU-hours."]}}